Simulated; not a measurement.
{"formula": "Ti7VN8", "space_group": "Fm-3m", "property": "vacancy", "of": {"defect": "Ti vacancy", "site": ["Ti", "4a", 0, 0, 0], "charge": 0}, "method": {"name": "r²SCAN supercell, relaxed in a fixed cell", "program": "dft", "known_error": "In 25 pure metals the vacancy's energy was 0.3 eV from the measured one on average and up to 1.1 eV off; no alloy or metallic compound was checked, and of magnetic compounds only two oxides, whose O vacancies were 0.3 and 0.9 eV too high."}, "notes": ["It is in a ferrimagnetic supercell of 96 atoms that repeats every 10.4 Å.", "In the compound the chemical potential of Ti is at most its element's, and wherever it is lower, the vacancy costs less by as much.", "An element's sites are numbered in the order in which the structure lists them.", "The remaining notes are on the crystal's structure and ground state.", "r²SCAN can give a metal moments that are too large, or that the real one lacks, and can choose the wrong order."], "structure": {"cell": {"a": 8.452}, "sites": [["Ti", "4a", 0, 0, 0], ["Ti", "24d", 0, 0.25, 0.25], ["V", "4b", 0.5, 0.5, 0.5], ["N", "8c", 0.25, 0.25, 0.25], ["N", "24e", 0.249, 0, 0]], "relaxed_in": "r²SCAN", "starting_structure": "an ordered model of a disordered alloy, made by putting other elements into a structure from the Materials Project or the Crystallography Open Database and relaxing it with the learned potential PET-OMat"}, "values": {"formation_energy_with_its_atom_put_in_its_element_eV": 2.83, "the_same_with_no_atom_moved_eV": 3.89, "element_as": "ω-Ti (space group P6/mmm, lower in r²SCAN than its usual form)", "change_of_net_moment_muB": 1.2}, "ground_state": {"method": "r²SCAN", "program": "dft", "energy_above_hull_meV_per_atom": 5, "magnetic_order": "ferrimagnetic"}, "notes_on_the_results": {"notes": ["Of the sites that DFT relaxed, the cheapest is Ti1.", "Relaxing moves the nearest atoms: 6 N by 0.07 Å outwards on average.", "A learned potential (PET-OMat) gave DFT its first guesses, and found no other low minimum by pushing the atoms around this vacancy. Also relaxed: Ti2, 0.40 eV higher (its largest move is Ti's 0.10 Å). That comparison is only on the relaxation's coarser k-points."]}, "run_times": {"this_property": ["The learned potential PET-OMat, relaxations of a supercell with a vacancy (95 atoms, 2 defect positions): 50 s on 16 vCPUs (AMD EPYC).", "r²SCAN relaxation in a fixed cell, 3 runs (3×3×3 k-mesh, spin-polarised): from 1.8 min (95 atoms, 4 steps) to 2.1 min (95 atoms, 5 steps) on 16 vCPUs (AMD EPYC), summing to 5.9 min.", "r²SCAN single point, 4 runs (spin-polarised): from 60 s (95 atoms, 3×3×3 k-mesh) to 4.8 min (95 atoms, 180 k-points) on 16 vCPUs, summing to 8.2 min.", "r²SCAN single point (16 atoms, 162 k-points, spin-polarised): 43 s on 4 vCPUs (AMD EPYC).", "Together these used 4.0 vCPU-hours.", "Its runs, timed or not, include those on the perfect crystal, but not any shared ones behind its element's energy."]}}